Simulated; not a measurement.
{"formula": "KFeCr2O8", "space_group": "C2/m", "property": "relaxed structure and formation energy", "method": {"name": "r²SCAN+U (U = 2.5 eV on Fe and 1 eV on Cr)", "program": "dft", "known_error": "On oxides and halides with a U in our tests, it missed measured formation enthalpies by 0.03 eV per atom and volumes by 1% on average. Its competing phases and elements may have used any of our builds. Put on one zero, their energies agreed within 0.13 meV per atom in nine of ten, but about one magnetic run in fifty ended in another state."}, "notes": ["A learned potential took the relaxation's first steps, and DFT finished it. No distortion of lower symmetry was looked for, except any that an order of spins or orbitals brings, so the crystal may be unstable against one.", "The hull is built from a list of measured and predicted phases of these elements, in the same method. Most of those were relaxed by a learned potential and then loosely by DFT, which in a few left the potential's cell as it was.", "The energies of the metals with a U, and of O₂, F₂ and Cl₂, each have a shift that is fitted to measured formation enthalpies.", "A label such as O1 counts that element's sites, in the structure's order.", "The formation energy is relative to bcc K, Fe's fitted energy, Cr's fitted energy and O₂'s fitted energy.", "Our list of phases has no other structure of this formula, so none was compared.", "Its gap is called direct or indirect in the zone of the magnetic cell, which is twice as large as the crystal's primitive cell and folds its bands.", "In our tests on oxides, the gap in r²SCAN with a U missed measured ones by 0.5 eV on average, and was about as often too wide as too narrow.", "r²SCAN+U can choose the wrong magnetic order, or give one to a crystal that really has none."], "values": {"formation_energy_eV_per_atom": -1.803, "energy_above_hull_meV_per_atom": 0, "band_gap_eV": 2.23, "gap_is_direct": true, "least_direct_gap_eV": 2.23, "density_g_per_cm3": 2.99, "volume_Å3_per_atom": 15.14, "magnetic_order": "antiferromagnetic", "kind_of_order_is_decided_in_this_method": true, "net_moment_μB_per_formula_unit": 0.0, "dimensions_of_bonding": 3, "is_polar": false, "nearest_neighbours_Å": {"Cr–O": 1.6, "Fe–O": 1.98, "K–O": 2.78}, "neighbours": {"K": "10 O (4 at 2.78, 2 at 2.90 and 4 at 3.24 Å)", "Fe": "6 O (2 at 1.98 and 4 at 2.00 Å) [FeO₆ octahedron]", "Cr": "4 O (1 at 1.60, 1 at 1.64 and 2 at 1.67 Å) [CrO₄ tetrahedron]", "O1": "1 Cr at 1.64 Å and 1 Fe at 1.98 Å (Cr–O–Fe 148°)", "O2": "1 Cr at 1.60 Å and 3 K (1 at 2.90 and 2 at 3.24 Å)", "O3": "1 Cr at 1.67 Å, 1 Fe at 2.00 Å (Cr–O–Fe 136°) and 1 K at 2.78 Å"}, "shortest_distances_of_other_pairs_Å": {"Fe–Cr": 3.4, "K–Cr": 3.66, "K–Fe": 3.84}, "lowest_mixture_of_other_formulas": [{"formula": "Fe2Cr3O12", "space_group": "Pbcn", "share_of_atoms": 0.472, "formation_energy_eV_per_atom": -1.631, "structure_is_from": "the Materials Project"}, {"formula": "K2Cr2O7", "space_group": "C2/c", "share_of_atoms": 0.458, "formation_energy_eV_per_atom": -1.938, "structure_is_from": "the Materials Project"}, {"formula": "Fe2O3", "space_group": "R-3c", "share_of_atoms": 0.069, "formation_energy_eV_per_atom": -1.703, "structure_is_from": "the Materials Project"}], "energy_above_that_mixture_meV_per_atom": -26}, "structure": {"cell": {"a": 8.64, "b": 5.496, "c": 7.682, "beta": 94.9}, "sites": [["K", "2a", 0, 0, 0], ["Fe", "2c", 0, 0, 0.5], ["Cr", "4i", 0.3743, 0, 0.7074], ["O", "4i", 0.2284, 0, 0.5568], ["O", "4i", 0.3152, 0, 0.8986], ["O", "8j", 0.0191, 0.2513, 0.3156]], "relaxed_in": "r²SCAN+U (U = 2.5 eV on Fe and 1 eV on Cr)", "before_relaxation": {"source": "a calculated one from the Materials Project", "space_group": "C2/m", "cell": {"a": 8.892, "b": 5.558, "c": 7.883, "beta": 93.9}, "sites": [["K", "2a", 0, 0, 0], ["Fe", "2c", 0, 0, 0.5], ["Cr", "4i", 0.3687, 0, 0.7062], ["O", "4i", 0.2225, 0, 0.5633], ["O", "4i", 0.3129, 0, 0.8981], ["O", "8j", 0.0267, 0.2504, 0.3193]]}}, "notes_on_the_results": {"notes": ["Through its 6 O, Fe shares corners with 6 Cr. Through its 4 O, Cr shares corners with 3 Fe. That count leaves out K.", "The relaxed crystal is itself among the listed phases, one from the Materials Project, and the Materials Project or the COD lists a sample in its space group.", "Occupations of the d shells' natural orbitals, out of 1 for each spin, with U = 1 eV on Cr and 2.5 eV on Fe: Fe, majority 0.99 × 3, 0.98 × 2 and minority 0.24 × 2, 0.10, 0.09, 0.08; Cr, majority 0.45, 0.44, 0.43 × 3 and minority 0.45, 0.44 × 2, 0.43, 0.40."]}, "run_times": {"relaxation_and_ground_state": ["r²SCAN+U single point, 9 runs: from 7 s (12 atoms, 48 k-points, light settings) to 22 s (24 atoms, 24 k-points, spin-polarised, light settings) on 4 vCPUs (AMD EPYC), summing to 2.2 min.", "r²SCAN+U single point, 4 runs (spin-polarised): from 9 s (24 atoms, 32 k-points, light settings) to 16 s (24 atoms, 120 k-points) on 16 vCPUs (AMD EPYC), summing to 54 s.", "r²SCAN+U relaxation (12 atoms, 48 k-points, spin-polarised, 7 steps): 13 s on 16 vCPUs (AMD EPYC).", "r²SCAN+U single point with band energies, 2 runs (24 atoms, 120 k-points, spin-polarised): 22 s (bands at 38 k-points) and 28 s (bands at 84 k-points) on 16 vCPUs (AMD EPYC).", "Together these used 40 vCPU-minutes."]}}